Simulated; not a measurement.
{"formula": "Ca3Ru4Sn4", "space_group": "I-43m", "property": "electric field gradients and quadrupole couplings", "method": {"name": "r²SCAN", "program": "dft", "known_error": "In our tests on 74 crystals, 83 quadrupole couplings of various elements lay typically 10% from the measured ones, and within 25% four times in five, though small ones can be far off."}, "notes": ["The gradients are for atoms at rest. Vzz is the tensor's principal value of largest size. A coupling is the size of eQVzz/h, for the isotope's tabulated quadrupole moment Q (Stone, IAEA, INDC(NDS)-0833, 2021).", "Spin–orbit coupling is left out, which can move the gradients at and beside Sn. In our tests it moved some heavy elements' by next to nothing, and Bi's in Bi₂Se₃ by over half."], "caution": "Some of these results are doubtful; see the notes after them.", "structure": {"cell": {"a": 7.99}, "sites": [["Ca", "6b", 0, 0.5, 0.5], ["Ru", "8c", 0.1197, 0.1197, 0.1197], ["Sn", "8c", 0.3039, 0.3039, 0.3039]], "relaxed_in": "r²SCAN", "starting_structure": "a calculated one from the Alexandria database"}, "values": {"sites": {"Ca": {"Vzz_1e21_V_per_m2": -4.94, "asymmetry": 0.0, "Vzz_axis": "along ⟨100⟩", "isotope": "43Ca", "quadrupole_coupling_size_MHz": 4.87, "highest_NQR_line_MHz": 1.04}, "Ru": {"Vzz_1e21_V_per_m2": -3.82, "asymmetry": 0.0, "isotope": "101Ru", "quadrupole_coupling_size_MHz": 42.4, "highest_NQR_line_MHz": 12.7}, "Sn": {"Vzz_1e21_V_per_m2": -20.1, "asymmetry": 0.0}}}, "ground_state": {"method": "r²SCAN", "program": "dft", "energy_above_hull_meV_per_atom": 73, "magnetic_order": "none"}, "notes_on_the_results": {"notes": ["Among the atoms of Ca, Vzz lies along 3 different directions.", "At Ru and Sn, a coarser mesh of k-points may change the gradient by up to a quarter, or by 0.04 × 10²¹ V/m² where it is small."]}, "run_times": {"this_property": ["r²SCAN single point with electric field gradients, 2 runs (11 atoms): 23 s (7×7×7 k-mesh) and 35 s (9×9×9 k-mesh) on 4 vCPUs (Intel Xeon)."]}}